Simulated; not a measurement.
{"formula": "YRhSb", "space_group": "P-62m", "property": "relaxed structure and formation energy", "method": {"name": "r²SCAN", "program": "dft", "known_error": "On compounds other than oxides and halides in our tests, it missed measured formation enthalpies by 0.06 eV per atom and volumes by 1.6% on average. Its competing phases and elements may have used any of our builds. Put on one zero, their energies agreed within 0.13 meV per atom in nine of ten, but about one magnetic run in fifty ended in another state."}, "notes": ["A learned potential took the relaxation's first steps, and DFT finished it. No distortion of lower symmetry was looked for, except any that an order of spins or orbitals brings, so the crystal may be unstable against one.", "The values with spin–orbit coupling rest on a further run, with no atom moved. All the others leave it out.", "The hull is built from a list of measured and predicted phases of these elements, in the same method. Most of those were relaxed by a learned potential and then loosely by DFT, which in a few left the potential's cell as it was.", "In our tests the cohesive energies of 22 transition metals missed by 0.4 eV per atom on average, and a compound carries its elements' errors in proportion.", "The states at the Fermi level are averaged over about 0.1 eV.", "A label such as Rh1 counts that element's sites, in the structure's order.", "The formation energy is relative to hcp Y (ferromagnetic in r²SCAN, unlike the real metal; the moments lower that metal by about 40 meV per Y atom), fcc Rh and rhombohedral Sb."], "values": {"formation_energy_eV_per_atom": -1.066, "energy_above_hull_meV_per_atom": 50, "cohesive_energy_eV_per_atom": 5.1, "band_gap_eV": 0.0, "states_at_fermi_level_per_eV_per_atom": 0.54, "unenhanced_sommerfeld_coefficient_mJ_per_K2_per_mol_of_atoms": 1.27, "density_g_per_cm3": 8.26, "volume_Å3_per_atom": 21.03, "magnetic_order": "none", "formation_energy_with_spin_orbit_eV_per_atom": -1.062, "band_gap_with_spin_orbit_eV": 0.0, "states_at_fermi_level_with_spin_orbit_per_eV_per_atom": 0.54, "dimensions_of_bonding": 3, "is_polar": false, "nearest_neighbours_Å": {"Rh–Sb": 2.76, "Y–Rh": 2.96}, "neighbours": {"Y": "5 Rh (1 at 2.96 and 4 at 3.01 Å) and 6 Sb (2 at 3.18 and 4 at 3.28 Å)", "Rh1": "6 Sb at 2.80 Å and 3 Y at 2.96 Å", "Rh2": "3 Sb at 2.76 Å and 6 Y at 3.01 Å", "Sb": "4 Rh (2 at 2.76 and 2 at 2.80 Å) and 6 Y (2 at 3.18 and 4 at 3.28 Å)"}, "shortest_distances_of_other_pairs_Å": {"Sb–Sb": 3.43, "Y–Y": 3.94, "Rh–Rh": 3.95}, "lowest_mixture_of_other_formulas": [{"formula": "Y4Rh7Sb6", "space_group": "Im-3m", "share_of_atoms": 0.515, "formation_energy_eV_per_atom": -0.958, "structure_is_from": "OQMD"}, {"formula": "YSb", "space_group": "Fm-3m", "share_of_atoms": 0.303, "formation_energy_eV_per_atom": -1.399, "structure_is_from": "the Materials Project"}, {"formula": "YRh2", "space_group": "Fd-3m", "share_of_atoms": 0.182, "formation_energy_eV_per_atom": -0.774, "structure_is_from": "the Materials Project"}], "energy_above_that_mixture_meV_per_atom": -7}, "structure": {"cell": {"a": 7.438, "c": 3.95}, "sites": [["Y", "3f", 0.3982, 0, 0], ["Rh", "1a", 0, 0, 0], ["Rh", "2d", "1/3", "2/3", 0.5], ["Sb", "3g", 0.7337, 0, 0.5]], "relaxed_in": "r²SCAN", "before_relaxation": {"source": "a calculated one from the Open Quantum Materials Database", "space_group": "P-62m", "cell": {"a": 7.482, "c": 3.947}, "sites": [["Y", "3f", 0.3977, 0, 0], ["Rh", "1a", 0, 0, 0], ["Rh", "2d", "1/3", "2/3", 0.5], ["Sb", "3g", 0.7346, 0, 0.5]]}}, "notes_on_the_results": {"notes": ["The crystal lies 50 meV per atom above another structure of this formula, one built by analogy with a form of TbRhSb, in space group Pnma. That structure has a formation energy of −1.116 eV per atom and 21.2 Å³ per atom, and is listed with 12 atoms in its primitive cell. On its own mesh of k-points, that structure's gap is zero in r²SCAN.", "No lower state came from starting with parallel or opposed spins."]}, "run_times": {"relaxation_and_ground_state": ["The learned potential PET-MAD, first guess at the structure, which DFT may not use (9 atoms): 12 s on 4 vCPUs (AMD EPYC).", "r²SCAN single point, 10 runs: from 9 s (9 atoms, 225 k-points, light settings) to 34 s (18 atoms, 5×5×5 k-mesh, spin-polarised, light settings) on 4 vCPUs (AMD EPYC), summing to 2.9 min.", "r²SCAN single point, 2 runs (18 atoms, spin-polarised, light settings): 26 s (162 k-points) and 28 s (180 k-points) on 16 vCPUs (AMD EPYC).", "r²SCAN relaxation (9 atoms, 250 k-points, 4 steps): 17 s on 4 vCPUs (AMD EPYC).", "r²SCAN single point with band energies (9 atoms, 270 k-points, bands at 128 k-points): 14 s on 16 vCPUs (AMD EPYC).", "r²SCAN single point with density of states (9 atoms, 128 k-points, 1,024-point k-mesh for the density of states): 23 s on 4 vCPUs (AMD EPYC).", "r²SCAN+SOC single point with density of states (9 atoms, 128 k-points, 1,024-point k-mesh for the density of states): 22 s on 16 vCPUs (AMD EPYC).", "Together these used 39 vCPU-minutes."]}}